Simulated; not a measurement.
{"title": "NH₃ replacing F on (*Ge)(*GeF)₂GeF, on Ge(110), with one F on each top Ge atom", "sort": "exchange of an end group", "process": "chemical etching, by neutral molecules or atoms in a vacuum, with no ions, light or solvent", "equation": "(*Ge)(*GeF)₂GeF + NH₃(g) → (*Ge)(*GeF)₂Ge(NH₂) + HF(g)", "notation": "A star marks an atom that is bound to the rest of the solid, a dot a dangling bond, and (g) one molecule or atom in the gas.", "surface": "Ge(110), with one F on each top Ge atom. It was made from the H-ended face, with F in place of each H.", "molecules": ["NH₃, ammonia"], "series": [{"series": "A molecule breaks one of a surface atom's bonds (the proton's relay: none; the surface: Ge(110), with one F on each top Ge atom; the site: 1; the bond: to F; the atom's end groups: F; the atom's bonds to the solid: 3)", "what_changes": "the etchant", "here": "NH₃"}, {"series": "A molecule breaks one of a surface atom's bonds (the etchant: NH₃; the proton's relay: none; the atom's end groups: F; the atom's bonds to the solid: 3; the kind of bond: an end group's)", "what_changes": "the surface and its site", "here": "Ge(110), with one F on each top Ge atom; site 1; (*Ge)(*GeF)₂GeF; bond to F"}], "method": {"slab": "The slab was cut from the bulk crystal, with 5 atomic layers and an H-capped back. The lowest layer and its H are held. For this record DFT relaxed all but the 24 held atoms of the slab's 84 (Ge₆₀H₁₂F₁₂), in a periodic cell of 12.00 by 11.31 Å at 90° (1.36 nm²) that is 27.5 Å high.", "dft": "Plane-wave PAW DFT, with a cutoff of 570 eV (around which the plane waves fade out), a 2×2 mesh of k-points shifted from Γ by 0.5 and 0.5 of a step, Gaussian smearing of 0.01 eV and a dipole correction. Each gas is one molecule in a box, at the same cutoff. Structures were converged on r²SCAN+rVV10's own forces, to 0.03 eV/Å unless a doubt says otherwise, by our optimiser, in which a learned potential only chooses the next point. Each energy is then a single point with a search for lower electronic states, magnetic ones included. The values in HSE06-D3(BJ), rev-vdW-DF2, RPBE and ωB97M-V are such single points on r²SCAN+rVV10's structures, and not those methods' own minima or saddles. RPBE has no dispersion term, so can put a state that dispersion binds, as it does a large adsorbed molecule, far too high.", "search": "Paths were searched with the potential PET-MAD (PET-MAD-S 1.6, learned from r²SCAN without spin), with D3(BJ) added. From 1 choice of reacting atoms it relaxed 111 poses with the bonds half made, tried to climb from 16 of them to saddles, and drove the bonds from 10 other starts, and found 17 paths, repeats included. 5 of the lowest paths were then tried in DFT. The record gives one that runs downhill from the gas if there is one, and otherwise the lowest, preferring those without side reactions. Each saddle has a negative curvature in DFT, and was followed down on both sides. A lower path, or another reaction altogether, may exist. Any barrier between the gas and the path's start wasn't searched for in DFT. Beside those counts, a second search from 33 new starts, with another learned potential, offered DFT one further path. The path that is given came from it. The lowest product was also sought by a second search, from new starts.", "zero_point_terms": "They are harmonic, from the vibrations of 9 atoms at and around the reacting bonds, with all the others held.", "warnings": "The optimiser's points go through the program's interface for dynamics, which can warn of a trajectory's energy whenever the search jumps to an unrelated structure. A real change of electronic state at a given structure shows against its single point, and is then listed as a doubt."}, "known_errors": ["Where 17 saddles from the same search were set against experiments, mostly for small molecules on silicon and metals, r²SCAN+rVV10's energy from the gas was off by 0.38 eV on average (70% of their mean size), and too low in 16. Against seven measured activation energies of eliminations from silanes, halodisilanes and germanes in the gas, r²SCAN+rVV10 with zero-point terms was off by 0.18 eV on average (8%), and missed our mark on the changes between like reactions (0.28 eV off, or about 100% of their mean size). On those molecules ωB97M-V (7%) and CCSD(T) (5%) met our marks. The highest step of one atom's removal didn't predict the measured activation energies of eight whole etches of Si and SiO₂, and missed our mark. Three of those, all by halogens or their atoms, had a stage for which no path to a stable product was found, and the other five were off by 0.8 eV on average (about 80%).", "In a random 44 steps with a whole barrier, a harder search from another seed moved that by a mean 0.04 eV (3%), and lowered no highest saddle by over 0.05 eV, but in two it found only a barrier 0.3 or 0.5 eV (5 or 48%) higher. Of eight with a partial or stray path, it lowered one by 1.05 eV (75% of those barriers' mean). Of 11 with no barrier, it gave a saddle in one. ", "Energies are electronic ones, extrapolated to no smearing, with no zero-point, thermal or entropy terms and no spin–orbit coupling. They hold for this slab and coverage, and the slab's size wasn't varied for this case."], "reacting_bonds": {"mechanism_searched": "The reacting Ge atom gains NH₂, and the F atom from which it parts gains H.", "site_and_mechanism": "directly", "bonds_to_form": ["Ge49–N85", "F73–H86"], "bonds_to_break": ["N85–H86", "Ge49–F73"]}, "outcome": "Two saddles were found on the path. The step's largest rise is from the path's start to the products apart.", "values": [{"quantity": "barrier", "definition": "The energy of saddle 2 less that of the path's start. It's the path's largest rise from a minimum to a later saddle.", "eV": {"r²SCAN+rVV10": 0.68, "HSE06-D3(BJ)": 0.66, "rev-vdW-DF2": 0.67, "RPBE": 0.84, "ωB97M-V": 0.69}, "agreement": "The slab's 4 methods with dispersion span 0.03 eV, or 4% of r²SCAN+rVV10's value.", "zero_point_term_to_add_eV": {"r²SCAN+rVV10": -0.11}}, {"quantity": "saddle's energy from the gas", "definition": "The energy of saddle 2 less that of the reactants apart. It's negative where the saddle lies below the gas's level.", "eV": {"r²SCAN+rVV10": -0.31, "HSE06-D3(BJ)": -0.24, "rev-vdW-DF2": -0.25, "RPBE": 0.37, "ωB97M-V": -0.23}, "agreement": "The slab's 4 methods with dispersion agree on the sign, and span 0.08 eV, or 26% of r²SCAN+rVV10's value. RPBE, without dispersion, has the opposite sign to r²SCAN+rVV10.", "zero_point_term_to_add_eV": {"r²SCAN+rVV10": 0.01}}, {"quantity": "reverse barrier", "definition": "The energy of saddle 1 less that of intermediate 1. It's the largest such rise on the way back from the path's end.", "eV": {"r²SCAN+rVV10": 0.29, "HSE06-D3(BJ)": 0.28, "rev-vdW-DF2": 0.21, "RPBE": 0.16, "ωB97M-V": 0.29}, "agreement": "The slab's 4 methods with dispersion span 0.08 eV, or 28% of r²SCAN+rVV10's value.", "zero_point_term_to_add_eV": {"r²SCAN+rVV10": -0.03}}, {"quantity": "largest rise", "definition": "Each method's own largest rise from one state to a later one, between the reactants and the products, among the states that it calculated. In r²SCAN+rVV10 it's from the path's start to the products apart.", "eV": {"r²SCAN+rVV10": 1.16, "HSE06-D3(BJ)": 0.95, "rev-vdW-DF2": 1.07, "RPBE": 0.84, "ωB97M-V": 1.01}, "agreement": "The slab's 4 methods with dispersion span 0.21 eV, or 18% of r²SCAN+rVV10's value.", "zero_point_term_to_add_eV": {"r²SCAN+rVV10": -0.17}}, {"quantity": "adsorption energy", "definition": "The energy of the path's start less that of the reactants apart. It's negative where the gas binds, before it reacts. Only places near the reacting sites were searched.", "eV": {"r²SCAN+rVV10": -0.99, "HSE06-D3(BJ)": -0.9, "rev-vdW-DF2": -0.92, "RPBE": -0.47, "ωB97M-V": -0.92}, "agreement": "The slab's 4 methods with dispersion agree on the sign, and span 0.09 eV, or 9% of r²SCAN+rVV10's value. RPBE, without dispersion, has the same sign as r²SCAN+rVV10.", "zero_point_term_to_add_eV": {"r²SCAN+rVV10": 0.13}}, {"quantity": "reaction energy", "definition": "The energy of the products apart less that of the reactants apart. It's negative where the step releases energy. The surface after was relaxed from this path's end, and may not be in its lowest form.", "eV": {"r²SCAN+rVV10": 0.17, "HSE06-D3(BJ)": 0.05, "rev-vdW-DF2": 0.15, "RPBE": 0.34, "ωB97M-V": 0.09}, "agreement": "The slab's 4 methods with dispersion agree on the sign, and span 0.12 eV, or 71% of r²SCAN+rVV10's value. RPBE, without dispersion, has the same sign as r²SCAN+rVV10.", "zero_point_term_to_add_eV": {"r²SCAN+rVV10": -0.04}}, {"quantity": "reaction energy to the lowest product found", "definition": "The same equation's energy, to the lowest product of a separate search over sites and conformers, which a learned potential proposed and DFT relaxed. No path to that product was calculated. This case's series take this value. Its route or site: directly. In it Ge49 is bonded to N85, Ge57, Ge55 and Ge45; N85 is bonded to H87, H88 and Ge49.", "eV": {"r²SCAN+rVV10": 0.09, "HSE06-D3(BJ)": -0.03, "rev-vdW-DF2": 0.05, "RPBE": 0.21, "ωB97M-V": 0.04}, "agreement": "The slab's 4 methods with dispersion lie on both sides of zero, and span 0.12 eV. RPBE, without dispersion, has the same sign as r²SCAN+rVV10."}, {"quantity": "reaction energy before anything leaves", "definition": "The energy of the path's end less that of the reactants apart.", "eV": {"r²SCAN+rVV10": -0.33, "HSE06-D3(BJ)": -0.29, "rev-vdW-DF2": -0.26, "RPBE": 0.29, "ωB97M-V": -0.29}, "agreement": "The slab's 4 methods with dispersion agree on the sign, and span 0.07 eV, or 21% of r²SCAN+rVV10's value. RPBE, without dispersion, has the opposite sign to r²SCAN+rVV10.", "zero_point_term_to_add_eV": {"r²SCAN+rVV10": 0.05}}, {"quantity": "desorption energy of what leaves", "definition": "The energy of the products apart less that of the path's end. It includes the surface's relaxation afterwards, and no barrier to it was searched for.", "eV": {"r²SCAN+rVV10": 0.51, "HSE06-D3(BJ)": 0.33, "rev-vdW-DF2": 0.41, "RPBE": 0.05, "ωB97M-V": 0.38}, "agreement": "The slab's 4 methods with dispersion agree on the sign, and span 0.18 eV, or 35% of r²SCAN+rVV10's value. RPBE, without dispersion, has the same sign as r²SCAN+rVV10.", "zero_point_term_to_add_eV": {"r²SCAN+rVV10": -0.09}}], "rate_constants": {"about": "log₁₀ of rates in s⁻¹ over one saddle at one site, by harmonic transition-state theory. Each takes its method's energies, and r²SCAN+rVV10's quantum vibrations of the atoms that the zero-point terms cover, with those under 50 cm⁻¹ raised to that. The spread is that of the methods with dispersion. It isn't the whole error, since tunnelling, other paths, anharmonic motion and the other atoms' entropy are left out. None is given where a barrier is too low for the theory, or from a molecule that the method binds by under 3kT. They haven't been checked against measurements, and aren't rates of growth or etching.", "tables": [{"of": "From the gas over saddle 2. It's for a free site and an ideal gas at 1 Torr, and holds while adsorbed molecules mostly desorb again. None is given where they would mostly fill the site. The products lie above this saddle, so the whole step can be far slower.", "rates": [{"celsius": 250, "log10_per_second": {"r²SCAN+rVV10": 4.6, "HSE06-D3(BJ)": 4.0, "rev-vdW-DF2": 4.0, "RPBE": -1.9, "ωB97M-V": 3.9}, "spread_in_decades": 0.7}, {"celsius": 600, "log10_per_second": {"r²SCAN+rVV10": 3.5, "HSE06-D3(BJ)": 3.1, "rev-vdW-DF2": 3.1, "RPBE": -0.5, "ωB97M-V": 3.0}, "spread_in_decades": 0.5}]}, {"of": "From the path's start over saddle 2. The molecule can desorb instead, so this doesn't rank gases by how readily they react. The products lie above this saddle, so the whole step can be far slower.", "rates": [{"celsius": 25, "log10_per_second": {"r²SCAN+rVV10": 2.5, "HSE06-D3(BJ)": 2.8, "rev-vdW-DF2": 2.6, "RPBE": -0.2, "ωB97M-V": 2.4}, "spread_in_decades": 0.4}, {"celsius": 250, "log10_per_second": {"r²SCAN+rVV10": 6.5, "HSE06-D3(BJ)": 6.7, "rev-vdW-DF2": 6.6, "RPBE": 5.0, "ωB97M-V": 6.4}, "spread_in_decades": 0.3}, {"celsius": 600, "log10_per_second": {"r²SCAN+rVV10": 8.6, "HSE06-D3(BJ)": 8.7, "rev-vdW-DF2": 8.7, "RPBE": 7.7, "ωB97M-V": 8.6}, "spread_in_decades": 0.1}]}, {"of": "Backwards from intermediate 1 over saddle 1. The molecule can desorb instead, so this doesn't rank gases by how readily they react.", "rates": [{"celsius": 25, "log10_per_second": {"r²SCAN+rVV10": 8.3, "HSE06-D3(BJ)": 8.4, "rev-vdW-DF2": 9.6, "RPBE": 10.5, "ωB97M-V": 8.3}, "spread_in_decades": 1.3}, {"celsius": 250, "log10_per_second": {"r²SCAN+rVV10": 10.4, "HSE06-D3(BJ)": 10.4, "rev-vdW-DF2": 11.1, "RPBE": 11.6, "ωB97M-V": 10.4}, "spread_in_decades": 0.7}, {"celsius": 600, "log10_per_second": {"r²SCAN+rVV10": 11.5, "HSE06-D3(BJ)": 11.5, "rev-vdW-DF2": 11.9, "RPBE": 12.2, "ωB97M-V": 11.5}, "spread_in_decades": 0.4}]}]}, "notes": ["Where two minima follow each other on the path, the saddle between them wasn't located. They can differ in conformation or in bonding."], "states": {"about": "All of these are r²SCAN+rVV10's, unless a key names another method. An atom's number is its place in the cell, and a bonded neighbour is any atom within about 1.3 times the sum of the covalent radii, which at a saddle can be a mere contact. Energies count from the surface before the step, with any arriving gas far away. An imaginary wavenumber is from DFT's curvature along a direction that the optimiser's model gave, so its size is a lower limit. Stiff vibrations are the harmonic ones above 1300 cm⁻¹, of the atoms around the reacting bonds alone. Bader's charges are left out where their basins were doubtful, and on a slab with covalent bonds between like atoms, where their signs can mislead. Löwdin's are on another scale, and are too positive by the electrons that their orbitals miss, as their mean shows. A slab's gap and edges are those of the whole thin slab at its k-points, surface states and underside included, so they aren't the material's own. Those points omit Γ, so they can overstate even the slab's gap, and serve only to compare states. Where a molecule has no bound empty level, its LUMO is a state of its box. The dipole is the whole cell's, and is positive where its positive end is on top.", "in_order": [{"state": "the surface before the step", "is": "a minimum", "lengths_Å": {"Ge49–F73": 1.73}, "bonded_neighbours_Å": {"Ge49": "F73 1.73, Ge57 2.43, Ge55 2.43, Ge45 2.45", "F73": "Ge49 1.73"}, "loewdin_charges_e": {"Ge49": 0.57, "F73": -0.44, "mean of all atoms": 0.03}, "gap_eV": {"r²SCAN+rVV10": 2.06, "HSE06-D3(BJ)": 2.45}, "band_edges_from_the_vacuum_eV": {"r²SCAN+rVV10": {"highest_filled": -7.53, "lowest_empty": -5.47}, "HSE06-D3(BJ)": {"highest_filled": -7.82, "lowest_empty": -5.37}}, "dipole_e_Å": -1.92}, {"state": "the arriving gas", "is": "a molecule of NH₃", "lengths_Å": {"N85–H86": 1.01}, "stiff_vibrations_per_cm": [1670, 1671, 3475, 3592, 3594], "bonded_neighbours_Å": {"N85": "H88 1.01, H86 1.01, H87 1.01", "H86": "N85 1.01"}, "loewdin_charges_e": {"N85": -0.82, "H86": 0.33, "mean of all atoms": 0.04}, "homo_lumo_gap_eV": {"r²SCAN+rVV10": 6.23, "HSE06-D3(BJ)": 6.76}}, {"state": "the path's start", "is": "a minimum", "energy_eV": -0.99, "lengths_Å": {"Ge49–N85": 2.2, "F73–H86": 2.66, "N85–H86": 1.02, "Ge49–F73": 1.76}, "stiff_vibrations_per_cm": [1620, 1637, 3434, 3552, 3564], "bonded_neighbours_Å": {"Ge49": "F73 1.76, N85 2.20, Ge57 2.43, Ge55 2.43, Ge45 2.59", "F73": "Ge49 1.76", "N85": "H87 1.02, H86 1.02, H88 1.02, Ge49 2.20", "H86": "N85 1.02"}, "loewdin_charges_e": {"Ge49": 0.66, "F73": -0.47, "N85": -0.66, "H86": 0.36, "mean of all atoms": 0.03}, "gap_eV": {"r²SCAN+rVV10": 2.04, "HSE06-D3(BJ)": 2.43}, "dipole_e_Å": -1.19}, {"state": "saddle 1", "is": "a saddle", "energy_eV": -0.6, "lengths_Å": {"Ge49–N85": 2.04, "F73–H86": 2.62, "N85–H86": 1.03, "Ge49–F73": 2.18}, "angles_deg": {"H86–N85–Ge49": 108, "F73–Ge49–N85": 72, "N85–H86–F73": 71, "Ge49–F73–H86": 63}, "imaginary_wavenumber_per_cm": 184, "stiff_vibrations_per_cm": [1311, 1607, 1630, 3344, 3462, 3529], "bonded_neighbours_Å": {"Ge49": "N85 2.04, F73 2.18, Ge45 2.43, Ge57 2.45, Ge55 2.47", "F73": "Ge49 2.18, Ge58 2.23", "N85": "H87 1.02, H88 1.02, H86 1.03, Ge49 2.04", "H86": "N85 1.03"}, "loewdin_charges_e": {"Ge49": 0.46, "F73": -0.57, "N85": -0.6, "H86": 0.37, "mean of all atoms": 0.03}, "gap_eV": {"r²SCAN+rVV10": 1.9, "HSE06-D3(BJ)": 2.29}, "dipole_e_Å": -1.27, "other_bonds_since_the_reactants": "Ge58–F73 formed"}, {"state": "intermediate 1", "is": "a minimum", "energy_eV": -0.88, "lengths_Å": {"Ge49–N85": 2.01, "F73–H86": 2.45, "N85–H86": 1.03, "Ge49–F73": 3.01}, "stiff_vibrations_per_cm": [1353, 1596, 1624, 3293, 3445, 3516], "bonded_neighbours_Å": {"Ge49": "N85 2.01, Ge55 2.41, Ge57 2.44, Ge45 2.44", "F73": "Ge58 1.87", "N85": "H88 1.02, H87 1.02, H86 1.03, Ge49 2.01", "H86": "N85 1.03"}, "loewdin_charges_e": {"Ge49": 0.31, "F73": -0.55, "N85": -0.59, "H86": 0.37, "mean of all atoms": 0.03}, "gap_eV": {"r²SCAN+rVV10": 1.88, "HSE06-D3(BJ)": 2.28}, "dipole_e_Å": -1.32, "other_bonds_since_the_reactants": "Ge58–F73 formed"}, {"state": "intermediate 2", "is": "a minimum", "energy_eV": -0.88, "lengths_Å": {"Ge49–N85": 2.01, "F73–H86": 1.74, "N85–H86": 1.03, "Ge49–F73": 3.06}, "other_bonds_since_the_reactants": "Ge56–F73 formed"}, {"state": "saddle 2", "is": "a saddle", "energy_eV": -0.31, "lengths_Å": {"Ge49–N85": 1.92, "F73–H86": 1.1, "N85–H86": 1.32, "Ge49–F73": 3.77}, "angles_deg": {"H86–N85–Ge49": 119, "F73–Ge49–N85": 34, "N85–H86–F73": 178, "Ge49–F73–H86": 25}, "imaginary_wavenumber_per_cm": 100, "stiff_vibrations_per_cm": [1387, 1402, 1564, 3444, 3526], "bonded_neighbours_Å": {"Ge49": "N85 1.92, Ge57 2.43, Ge55 2.43, Ge45 2.45", "F73": "H86 1.10", "N85": "H88 1.02, H87 1.02, H86 1.32, Ge49 1.92", "H86": "F73 1.10, N85 1.32"}, "loewdin_charges_e": {"Ge49": 0.34, "F73": -0.52, "N85": -0.68, "H86": 0.39, "mean of all atoms": 0.03}, "gap_eV": {"r²SCAN+rVV10": 2.04, "HSE06-D3(BJ)": 2.43}, "dipole_e_Å": -1.53}, {"state": "the path's end", "is": "a minimum", "energy_eV": -0.33, "lengths_Å": {"Ge49–N85": 1.9, "F73–H86": 1.0, "N85–H86": 1.55, "Ge49–F73": 4.06}, "stiff_vibrations_per_cm": [1557, 2490, 3442, 3527], "bonded_neighbours_Å": {"Ge49": "N85 1.90, Ge57 2.44, Ge55 2.44, Ge45 2.46", "F73": "H86 1.00", "N85": "H87 1.02, H88 1.02, Ge49 1.90", "H86": "F73 1.00"}, "loewdin_charges_e": {"Ge49": 0.36, "F73": -0.47, "N85": -0.73, "H86": 0.42, "mean of all atoms": 0.03}, "gap_eV": {"r²SCAN+rVV10": 2.05, "HSE06-D3(BJ)": 2.44}, "dipole_e_Å": -1.59}, {"state": "the surface after the step", "is": "a minimum", "lengths_Å": {"Ge49–N85": 1.82}, "stiff_vibrations_per_cm": [1558, 3501, 3609], "bonded_neighbours_Å": {"Ge49": "N85 1.82, Ge55 2.43, Ge57 2.43, Ge45 2.45", "N85": "H87 1.01, H88 1.01, Ge49 1.82"}, "loewdin_charges_e": {"Ge49": 0.41, "N85": -0.78, "mean of all atoms": 0.03}, "gap_eV": {"r²SCAN+rVV10": 2.06, "HSE06-D3(BJ)": 2.45}, "band_edges_from_the_vacuum_eV": {"r²SCAN+rVV10": {"highest_filled": -7.12, "lowest_empty": -5.06}, "HSE06-D3(BJ)": {"highest_filled": -7.4, "lowest_empty": -4.95}}, "dipole_e_Å": -1.61}, {"state": "the leaving gas", "is": "a molecule of HF", "lengths_Å": {"F73–H86": 0.92}, "stiff_vibrations_per_cm": [4094], "bonded_neighbours_Å": {"F73": "H86 0.92", "H86": "F73 0.92"}, "loewdin_charges_e": {"F73": -0.46, "H86": 0.53, "mean of all atoms": 0.04}, "homo_lumo_gap_eV": {"r²SCAN+rVV10": 9.73, "HSE06-D3(BJ)": 10.74}}]}, "structures": {"about": "Positions in Å of the reacting groups and the atoms that hold them, with the vacuum along +z. The minima and saddles are r²SCAN+rVV10's. The slab is periodic in its plane, so two bonded atoms may be printed a cell apart.", "the path's start": "Ge45 6.00 0.14 13.36; Ge49 6.00 1.55 15.54; Ge55 3.97 2.82 15.16; Ge57 8.03 2.83 15.17; Ge58 8.00 -2.85 15.22; F73 6.01 -0.02 16.35; N85 5.99 2.26 17.62; H86 5.24 1.81 18.12; H87 6.87 2.02 18.08; H88 5.87 3.27 17.68", "saddle 1": "Ge45 5.99 -0.05 13.15; Ge49 6.00 1.20 15.23; Ge55 4.11 2.78 15.09; Ge57 7.94 2.70 15.23; Ge58 7.93 -2.64 15.37; F73 6.70 -0.81 15.72; N85 5.44 0.77 17.14; H86 4.67 0.09 17.11; H87 6.22 0.32 17.62; H88 5.14 1.61 17.64", "saddle 2": "Ge45 6.00 -0.04 13.24; Ge49 6.00 1.38 15.23; Ge55 4.03 2.81 15.17; Ge57 7.97 2.81 15.17; Ge58 8.06 -2.80 15.20; F73 5.99 -2.03 16.84; N85 6.01 0.40 16.88; H86 6.00 -0.93 16.83; H87 6.83 0.64 17.42; H88 5.19 0.65 17.44", "the path's end": "Ge45 6.00 -0.03 13.24; Ge49 6.00 1.32 15.29; Ge55 4.05 2.78 15.19; Ge57 7.95 2.78 15.19; Ge58 8.06 -2.79 15.16; F73 6.00 -2.25 17.24; N85 6.00 0.28 16.87; H86 6.00 -1.27 17.03; H87 6.82 0.52 17.43; H88 5.18 0.52 17.43"}, "run_times": ["r²SCAN+rVV10 relaxation, with the learned potential PET-MAD choosing the steps, 9 runs (84 to 88 atoms): 72 to 374 s each on 16 vCPUs (AMD EPYC, Intel Xeon).", "r²SCAN+rVV10 single point, with a search for lower electronic states, 15 runs (84 to 88 atoms): 153 to 663 s each on 16 vCPUs (AMD EPYC, Intel Xeon, Intel Xeon 6975P-C).", "search for the step's paths with the learned potential PET-MAD and D3(BJ) (88 atoms): 2,383 s on 16 vCPUs (AMD EPYC).", "starts for a second search with the learned potential PET-MAD and D3(BJ) (88 atoms): 251 s on 8 vCPUs (AMD EPYC).", "searches for saddles and their ends with a learned potential, and not DFT (88 atoms): 136 s on one shared H100.", "single points on a second search's paths with the learned potential PET-MAD and D3(BJ) (88 atoms): 56 s on 4 vCPUs (Intel Xeon).", "r²SCAN+rVV10 relaxation of a molecule in the DFT code, with the learned potential PET-MAD choosing the steps, 2 runs (2 to 4 atoms): 18 to 40 s each on 8 vCPUs (AMD EPYC, Intel Xeon).", "r²SCAN+rVV10 single point of a molecule in the DFT code, with a search for lower electronic states, 2 runs (2 to 4 atoms): 17 to 33 s each on 8 vCPUs (AMD EPYC, Intel Xeon).", "r²SCAN+rVV10 search for saddles and their ends in the DFT code, with the learned potential PET-MAD choosing the steps (88 atoms): 8,142 s on 16 vCPUs (Intel Xeon).", "search for the lowest product with the learned potential PET-MAD and D3(BJ) (88 atoms): 298 s on 16 vCPUs (AMD EPYC).", "first guesses at the step's saddles with the learned potential PET-MAD and D3(BJ) (88 atoms): 196 s on 16 vCPUs (Intel Xeon).", "relaxations with a learned potential, and not DFT (86 atoms): 18 s on one shared H100.", "checks of the proposed structures with the learned potential PET-MAD and D3(BJ) (88 atoms): 36 s on 8 vCPUs (AMD EPYC).", "rev-vdW-DF2 single point, with a search for lower electronic states, 3 runs (84 to 88 atoms): 114 to 235 s each on 16 vCPUs (AMD EPYC, Intel Xeon).", "RPBE single point, with a search for lower electronic states, 3 runs (84 to 88 atoms): 110 to 145 s each on 16 vCPUs (Intel Xeon).", "HSE06-D3(BJ) single point, with a search for lower electronic states, 3 runs (84 to 88 atoms): 29 to 41 s each on one H100.", "ωB97M-V single point, with a search for lower electronic states, 3 runs (84 to 88 atoms): 80 to 93 s each on one H100.", "rev-vdW-DF2 single point of a molecule in the DFT code, with a search for lower electronic states, 2 runs (2 to 4 atoms): 15 to 45 s each on 8 vCPUs (AMD EPYC, Intel Xeon).", "RPBE single point of a molecule in the DFT code, with a search for lower electronic states, 2 runs (2 to 4 atoms): 8 to 16 s each on 8 vCPUs (AMD EPYC, Intel Xeon).", "HSE06-D3(BJ) single point of a molecule in the DFT code, with a search for lower electronic states, 2 runs (2 to 4 atoms): 13 to 55 s each on 8 vCPUs (AMD EPYC, Intel Xeon).", "ωB97M-V single point of a molecule in the DFT code, with a search for lower electronic states, 2 runs (2 to 4 atoms): 43 to 134 s each on 8 vCPUs (AMD EPYC, Intel Xeon).", "rev-vdW-DF2 single points on 5 structures in the DFT code, with a search for lower electronic states (88 atoms): 735 s on 16 vCPUs (Intel Xeon).", "RPBE single points on 5 structures in the DFT code, with a search for lower electronic states (88 atoms): 916 s on 16 vCPUs (Intel Xeon).", "HSE06-D3(BJ) single points on 5 structures in the DFT code, with a search for lower electronic states (88 atoms): 191 s on one H100.", "ωB97M-V single points on 5 structures in the DFT code, with a search for lower electronic states (88 atoms): 481 s on one H100.", "r²SCAN+rVV10 force constants by finite differences in the DFT code, 7 runs (84 to 88 atoms): 733 to 2,193 s each on 16 vCPUs (Intel Xeon).", "r²SCAN+rVV10 force constants by finite differences in the DFT code, 2 runs (2 to 4 atoms): 72 to 84 s each on 8 vCPUs (AMD EPYC, Intel Xeon)."]}